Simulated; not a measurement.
{"material": "amorphous Zr₅₀La₂₉Hf₂₁ oxide", "family": "amorphous high-κ oxides", "design": {"base": "Zr", "second": "Hf", "second_percent": 21, "third": "La", "third_percent": 29, "fourth": null, "fourth_percent": 0, "nitrogen": 0}, "nominal_atomic_percent": {"Hf": 7.36, "La": 10.16, "O": 64.97, "Zr": 17.51}, "method": "The learned potential PET-MAD-S 1.6 cooled 6 melts of about 98 atoms (starting temperature 3900 to 4500 K) at 87 to 98 K/ps, with its pressure corrected to DFT's, to 45% of their starting temperature, and then to 300 K in a few ps. r²SCAN+rVV10 then relaxed each glass's atoms and volume at 0 K. Springs kept the hot anions from pairing. So fast a quench leaves more disorder than a real glass has, and the composition may really crystallise or unmix. VASP then calculated the cells in r²SCAN+rVV10 at one k-point, without spin. A cell counts as relaxed if no force is over 0.15 eV/Å. A learned potential proposes how the ions follow a strain or a field, and directions in which it slides are pinned. That can leave one cell's modulus a fifth too high. The moduli are Voigt's averages, an upper bound. Neighbours are counted within 1.32 times the cation's usual distance to its three nearest anions, and their means are over the cations. The mean bond length averages each kind of bond's median. The formation energy is from the elements' crystals and molecules, whose runs had their own cutoff and k-meshes, with no correction. The electrons' responses are plain r²SCAN's. The spectrum is of independent electrons on a finer mesh, with the empty bands raised by HSE06's shift. Tauc's line is fitted where α is 30,000 to 200,000 per cm, and no gap is given where it ends well below the cells' lowest transitions. The index is at 633 nm, from ε∞ in a finite field, with that spectrum's dispersion.", "check_against_measurements": {"summary": "Against measurements on dense films and bulk glasses of oxides and oxynitrides, this method's mean error, and its root-mean-square error in a change, were: density 1% low and 5% (45 cases); Young's modulus 18% low and 21% (29 cases); index 1% high and 3% (34 cases); dielectric constant κ 3% low and 37% (76 cases); Tauc gap 13% low and 23% (31 cases, and 1 with no value). Over amorphous materials of all sorts, they were 1% high and 2% for 50 bond lengths, and 1% high and 13% for 53 coordination numbers. No formation energy or thermal conductivity was compared.", "properties": {"density": {"bar": "met", "least_change_taken_as_resolved": "12%"}, "Young's modulus": {"bar": "missed, with an error in a change of 21% (23% among films), against a bar of 11% and 64% for predicting no change", "least_change_taken_as_resolved": "26%"}, "refractive index": {"bar": "missed, with an error in a change of 4.1% among films, against a bar of 3.5% and 19% for predicting no change", "least_change_taken_as_resolved": "7%"}, "dielectric constant κ": {"bar": "missed, with an error in a change of 37% (45% among films), against a bar of 15% and 90% for predicting no change", "least_change_taken_as_resolved": "57%"}, "Tauc gap": {"bar": "missed, with an error in a change of 23%, against a bar of 9% and 39% for predicting no change", "least_change_taken_as_resolved": "26%"}, "mean bond length": {"bar": "missed, with an error in a change of 2.7% among films, against a bar of 2% and 22% for predicting no change", "least_change_taken_as_resolved": "4%"}, "mean coordination number": {"bar": "missed, with an error in a change of 13% (15% among films), against a bar of 10% and 69% for predicting no change", "least_change_taken_as_resolved": "17%"}}}, "known_limit": "In the comparison with measurements, five of nine films with much La or Zr had a calculated κ of 1.6 to 1.8 times the measured one, though two of LaLuO₃ had a third too little. So a rise in κ that comes from adding either may not be real.", "density_g_per_cm3": {"mean": 6.555, "standard_error": 0.058, "cells": 6}, "youngs_modulus_gpa": {"mean": 117.83, "standard_error": 5.985, "cells": 6}, "refractive_index": {"mean": 2.129, "standard_error": 0.013, "cells": 4}, "static_dielectric_constant": {"mean": 23.042, "standard_error": 1.414, "cells": 4}, "tauc_gap_ev": {"mean": 5.172, "standard_error": 0.036, "cells": 4}, "mean_coordination": {"mean": 6.646, "standard_error": 0.067, "cells": 6}, "mean_bond_length_angstrom": {"mean": 2.248, "standard_error": 0.008, "cells": 6}, "formation_energy_ev_per_atom": {"mean": -3.732, "standard_error": 0.006, "cells": 6}, "reuss_lower_bound_on_youngs_modulus_gpa": 87.992, "neighbours": {"Hf": {"O": {"number": 6.233, "median_distance_angstrom": 2.095}}, "La": {"O": {"number": 7.6, "median_distance_angstrom": 2.511}}, "O": {"Hf": {"number": 0.702, "median_distance_angstrom": 2.095}, "La": {"number": 1.194, "median_distance_angstrom": 2.511}, "Zr": {"number": 1.688, "median_distance_angstrom": 2.125}}, "Zr": {"O": {"number": 6.262, "median_distance_angstrom": 2.125}}}, "spectrum": {"note": "Near and below the gap it includes the defect states that so fast a quench leaves.", "photon_energy_ev": [4.2, 4.7, 5.2, 5.7, 6.2, 6.7, 7.2, 7.7, 8.2], "epsilon_2": [0.0, 0.0, 0.042, 0.469, 1.613, 3.278, 4.748, 5.34, 5.429]}, "notes_on_the_results": {"remarks": ["HSE06's highest filled and lowest empty levels at Γ, which may be a defect's, lie 5.17, 4.96, 4.95, 4.90 eV apart in the cells. It puts the six levels on each side of the gap 1.12 eV further apart, on average, than r²SCAN does.", "Tauc's line is fitted to the cells' mean r²SCAN spectrum of independent electrons, raised by that much, where α is 30,000 to 200,000 cm⁻¹. α first reaches 10,000 cm⁻¹ at 5.35 eV and 100,000 cm⁻¹ at 5.95 eV.", "The cells' own indices are 2.150, 2.108, 2.104, 2.154, and those cells' mean density is 6.575 g/cm³."]}, "run_times": ["melt and quench on the learned potential PET-MAD-S 1.6 (with VASP's single points, to correct its pressure), 6 runs (97 to 103 atoms): 8,576 to 9,511 s each on 4 vCPUs (AMD EPYC).", "r²SCAN+rVV10 relaxation in VASP, 6 runs (97 to 103 atoms): 381 to 1,513 s each on 16 vCPUs (AMD EPYC, Intel Xeon).", "r²SCAN response to a field in VASP, 4 runs (97 to 103 atoms): 2,295 to 3,594 s each on 16 vCPUs (AMD EPYC).", "r²SCAN+rVV10 force constants in VASP, 4 runs (97 to 103 atoms): 618 to 905 s each on 16 vCPUs (AMD EPYC, Intel Xeon).", "r²SCAN+rVV10 elastic constants in VASP, 6 runs (97 to 103 atoms): 1,549 to 3,043 s each on 16 vCPUs (AMD EPYC, Intel Xeon).", "HSE06 levels in VASP, 4 runs (97 to 103 atoms): 376 to 631 s each on 16 vCPUs (AMD EPYC, Intel Xeon).", "r²SCAN optical spectrum in VASP, 4 runs (97 to 103 atoms): 767 to 1,223 s each on 16 vCPUs (AMD EPYC, Intel Xeon)."]}